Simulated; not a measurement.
{"formula": "Ag4ZnGa5", "space_group": "C2/m", "property": "orbital make-up of the electronic states", "method": {"name": "r²SCAN, with Löwdin's projections of the states", "program": "our DFT code", "known_error": "In our tests on 61 crystals, our DFT code and VASP agreed within 0.05 eV on a centre and 1 point on a share nine times in ten, but another choice of orbitals often changes a share by 10 to 60% of itself, and typically moves a centre by 0.1 eV, or by 0.3 for an early metal's d and 0.7 for a metal's p."}, "notes": ["Our DFT code projects the states on free atoms' orbitals, made orthogonal by Löwdin's method, and our own script averages over energy, so counts and shares are approximate.", "A shell's centre is the mean energy of the middle 80% of its filled states, over all its element's atoms, and its marks are the means around their 10% and 90% points. Its count includes its share of the bonds, so a formally empty shell has one too.", "In our tests against measurement (in arXiv:1505.05245 and arXiv:2007.11150), r²SCAN put the d states of Zn and Cd 1.6 to 3.2 eV too high.", "Energies are from the Fermi level, and states are counted down to −12 eV, or −17 for Zn 3d, Ga 4s and Ga 4p. A shell may have gaps between its marks, so its centre is a mean and needn't be a level. Weight in a distant band can pull a mark far out, and the centre too.", "Densities of states are of both spins, and are converged to about 5%, except beside narrow peaks and in dips. Those at the Fermi level are averaged over about 0.1 eV, so beside a steep edge they take in its tail.", "The rest of the states lies in shells that aren't named, such as most elements' outer s, or in no orbital, as between the atoms. Most metals' empty p shells aren't projected on, so their neighbours' counts and shares take in part of that weight."], "values": {"filled_shells": {"Ag 4d": {"electrons_per_atom": 9.8, "centre_eV": -5.26, "lower_mark_eV": -6.2, "upper_mark_eV": -4.1}, "Zn 3d": {"electrons_per_atom": 10.0, "centre_eV": -7.87, "lower_mark_eV": -8.2, "upper_mark_eV": -7.2}, "Ga 4s": {"electrons_per_atom": 1.2, "centre_eV": -6.37, "lower_mark_eV": -10.0, "upper_mark_eV": -1.4}, "Ga 4p": {"electrons_per_atom": 2.3, "centre_eV": -3.82, "lower_mark_eV": -8.4, "upper_mark_eV": -0.6}}, "states_at_the_fermi_level_per_eV_per_atom": 0.28, "mean_states_per_eV_per_atom_in_ranges_from_the_fermi_level": {"−1.5 to 0 eV": 0.31, "−0.3 to 0 eV": 0.3, "0 to 0.3 eV": 0.27, "0 to 1.5 eV": 0.27}, "shares_at_the_fermi_level_percent": {"Ga 4p": 58, "Ga 4s": 15, "Ag 4d": 8, "the rest": 18}, "states_at_the_fermi_level_per_eV_per_atom_of_its_element": {"Ag 4d": 0.054, "Zn 3d": 0.01, "Ga 4s": 0.085, "Ga 4p": 0.33}}, "structure": {"cell": {"a": 12.484, "b": 3.325, "c": 8.511, "beta": 89.5}, "sites": [["Ag", "4i", 0.1703, 0, 0.2479], ["Ag", "4i", 0.4702, 0, 0.2473], ["Zn", "2a", 0, 0, 0], ["Ga", "2c", 0, 0, 0.5], ["Ga", "4i", 0.3302, 0, 0.4884], ["Ga", "4i", 0.3321, 0, 0.0128]], "relaxed_in": "r²SCAN", "starting_structure": "a calculated one from the Alexandria database"}, "ground_state": {"method": "r²SCAN", "program": "our DFT code", "energy_above_hull_meV_per_atom": 94, "magnetic_order": "none"}, "notes_on_the_results": {"notes": ["Within 1.5 eV of the Fermi level the density of states, per eV and atom and averaged over about 0.1 eV, is highest (0.34) at the upper end of that range. Within 1.5 eV of the Fermi level it is lowest (0.23) at +0.90 eV."]}, "run_times": {"this_property": ["Our DFT code, r²SCAN single point with density of states (10 atoms, 484 k-points, 3,200-point k-mesh for the density of states): 40 s on 16 vCPUs (AMD EPYC)."]}}